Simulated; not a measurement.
{"formula": "La10Ga3Sb3", "space_group": "P-62m", "property": "relaxed structure and formation energy", "method": {"name": "r²SCAN", "program": "dft", "known_error": "On alloys and other crystals with few anions or none in our tests, it missed measured formation enthalpies by 0.05 eV per atom and volumes by 1.5% on average. Its competing phases and elements may have used any of our builds. Put on one zero, their energies agreed within 0.13 meV per atom in nine of ten, but about one magnetic run in fifty ended in another state."}, "notes": ["The values with spin–orbit coupling rest on a further run, with no atom moved and the spins started along c. All the others leave it out.", "The hull is built from a list of measured and predicted phases of these elements, in the same method. Most of those were relaxed by a learned potential and then loosely by DFT, which in a few left the potential's cell as it was.", "The states at the Fermi level are averaged over about 0.1 eV.", "A label such as La1 counts that element's sites, in the structure's order.", "The formation energy is relative to double hcp La, α-Ga and rhombohedral Sb.", "Our list of phases has no other structure of this formula, so none was compared.", "r²SCAN can give a metal moments that are too large, or that the real one lacks, and can choose the wrong order."], "caution": "Some of these results are doubtful; see the notes after them.", "values": {"formation_energy_eV_per_atom": -0.819, "energy_above_hull_meV_per_atom": 59, "cohesive_energy_eV_per_atom": 4.28, "band_gap_eV": 0.0, "states_at_fermi_level_per_eV_per_atom": 0.85, "unenhanced_sommerfeld_coefficient_mJ_per_K2_per_mol_of_atoms": 2.01, "density_g_per_cm3": 6.21, "volume_Å3_per_atom": 32.83, "magnetic_order": "ferromagnetic", "kind_of_order_is_decided_in_this_method": false, "net_moment_μB_per_formula_unit": 5.4, "formation_energy_with_spin_orbit_eV_per_atom": -0.82, "band_gap_with_spin_orbit_eV": 0.0, "states_at_fermi_level_with_spin_orbit_per_eV_per_atom": 0.87, "dimensions_of_bonding": 3, "is_polar": false, "nearest_neighbours_Å": {"La–Ga": 3.18, "La–Sb": 3.21}, "neighbours": {"La1": "3 Ga (2 at 3.18 and 1 at 3.34 Å), 2 Sb at 3.59 Å and 4 La at 3.89 Å", "La2": "3 Sb (2 at 3.21 and 1 at 3.35 Å), 2 Ga at 3.59 Å and 4 La at 3.93 Å", "La3": "3 Sb at 3.39 Å, 8 La (2 at 3.40 to 3.42 and 6 at 3.89 to 3.93 Å) and 3 Ga at 3.40 Å", "Ga": "9 La at 3.18 to 3.59 Å", "Sb": "9 La at 3.21 to 3.59 Å"}, "lowest_mixture_of_other_formulas": [{"formula": "La2Sb", "space_group": "I4/mmm", "share_of_atoms": 0.562, "formation_energy_eV_per_atom": -1.083, "structure_is_from": "the Materials Project"}, {"formula": "La5Ga3", "space_group": "P4/ncc", "share_of_atoms": 0.25, "formation_energy_eV_per_atom": -0.557, "structure_is_from": "the Materials Project"}, {"formula": "LaGa", "space_group": "Cmcm", "share_of_atoms": 0.188, "formation_energy_eV_per_atom": -0.69, "structure_is_from": "the Materials Project"}], "energy_above_that_mixture_meV_per_atom": 59}, "structure": {"cell": {"a": 9.432, "c": 6.817}, "sites": [["La", "3f", 0.2664, 0, 0], ["La", "3g", 0.74, 0, 0.5], ["La", "4h", "1/3", "2/3", 0.2491], ["Ga", "3f", 0.6205, 0, 0], ["Sb", "3g", 0.3846, 0, 0.5]], "relaxed_in": "r²SCAN", "before_relaxation": {"source": "a calculated one from the Alexandria database", "space_group": "P-62m", "cell": {"a": 9.391, "c": 6.751}, "sites": [["La", "3f", 0.2488, 0, 0], ["La", "3g", 0.7526, 0, 0.5], ["La", "4h", "1/3", "2/3", 0.2558], ["Ga", "3f", 0.6096, 0, 0], ["Sb", "3g", 0.3882, 0, 0.5]]}}, "notes_on_the_results": {"notes": ["DFT reaches this structure both by itself and after a learned potential has taken the relaxation's first steps. No distortion of lower symmetry was looked for, except any that an order of spins or orbitals brings, so the crystal may be unstable against one.", "The magnetic order is undecided, since the lowest states are too close to rank with confidence."]}, "run_times": {"relaxation_and_ground_state": ["The learned potential PET-MAD, first guess at the structure, which DFT may not use (16 atoms): 11 s on 4 vCPUs (AMD EPYC).", "r²SCAN single point, 3 runs (16 atoms): from 51 s (150 k-points, light settings) to 2.8 min (36 k-points, spin-polarised) on 4 vCPUs (Intel Xeon), summing to 5.8 min.", "r²SCAN single point, 11 runs (spin-polarised): from 28 s (16 atoms, 150 k-points, light settings) to 3.0 min (32 atoms, 108 k-points) on 16 vCPUs, summing to 15 min.", "r²SCAN relaxation, 6 runs (spin-polarised): from 72 s (32 atoms, 48 k-points, 5 steps) to 3.3 min (32 atoms, 48 k-points, 8 steps) on 16 vCPUs, summing to 14 min.", "r²SCAN single point with band energies (16 atoms, 216 k-points, bands at 68 k-points, spin-polarised): 3.5 min on 16 vCPUs (Intel Xeon).", "r²SCAN single point with density of states (16 atoms, 45 k-points, 360-point k-mesh for the density of states, spin-polarised): 71 s on 16 vCPUs (Intel Xeon).", "r²SCAN+SOC single point with density of states (16 atoms, 45 k-points, 360-point k-mesh for the density of states): 2.0 min on 16 vCPUs (AMD EPYC).", "Together these used 9.9 vCPU-hours."]}}